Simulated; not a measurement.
{"step": "Al(iPr-amd)(C2H5)2* → Al(C2H5)2* + iPr-amd*", "abbreviations": {"iPr-amd": "N,N'-diisopropylacetamidinate, C8H17N2"}, "face": "θ-CuAl₂(001)", "about": "Part of a network of reactions for the thermal atomic layer deposition of CuAl2 on itself. The slab was cut from the crystal at rev-vdW-DF2's lattice (a = 6.044, c = 4.870 Å), and is 7.1 Å thick, with its lowest 55% of atoms held and Al outermost. In rev-vdW-DF2 it had the lowest surface energy of 29 endings of 9 low-index faces that aren't polar, each in its smallest cell, at chemical potentials midway between those of the film's equilibria with its two neighbouring solids. In rev-vdW-DF2's tests of this slab with Cl, CO and an adatom, a finer k-mesh than the energies' moved an energy of adsorption by up to 0.07 eV (5.8%), a wider cell (where the site was the same) by 0.02 eV (1.8%), and more held layers by 0.10 eV (8.0%), where the percentages are of those energies' mean size. The film is taken to be this form of the crystal, though it may grow in another, or be amorphous.", "method": "Plane-wave PAW DFT in our DFT code. rev-vdW-DF2 made the structures and vibrations, from starts that learned potentials proposed, and r²SCAN+rVV10, optB88-vdW and RPBE are single points on those structures. optB88-vdW is close kin to rev-vdW-DF2, so their agreement shows little, and RPBE has no dispersion, so it binds large fragments too weakly. A star marks what is adsorbed. Each fragment is alone in its cell on a clean face, where a film that grows is crowded and rough. Energies are electronic, with no zero-point energy unless they say so. The slab is Al80Cu30, with its lowest 60 atoms held, in a cell of 1.83 nm² by 27.5 Å, with a dipole correction. Its k-mesh is 2×2 shifted for structures and 3×3 for energies, which are extrapolated from a Gaussian smearing of 0.2 eV. Each energy had a search for lower electronic states. rev-vdW-DF2's also tested for a magnet, and the other methods have spin only where it found one. Wavenumbers are with the slab held still, so by the reduced mass the stretch of a bond to one of its atoms is too low, by up to about half where that atom is much the lighter. Reactants and products are each at their lowest found, and apart, from runs that aren't among those timed here. Free molecules and solids were relaxed in rev-vdW-DF2 too, in cells and meshes of their own, and each method has one cutoff for them and the slab. Atoms count as bonded within 1.22 times the sum of their covalent radii plus 0.1 Å, and hollows of different stacking aren't told apart.", "search": "The learned potential PET-MAD began 32 scans, and refined the lowest. Another learned potential climbed from 32 copies of the lowest tops. DFT tried 2 of the lowest paths, and a lower one may exist. Moves between sites and conformers are taken to be faster than the step. One calculator jumped between all these structures, which is the likely cause of any warning on its trajectory's energy.", "known_errors": ["Against 15 barriers of small molecules on Ru, Rh, Ir and NiAl, derived from measurements (three are those of functionals that match molecular beams, one of them RPBE), the mean absolute error was 0.41 eV (46% of the mean size) in rev-vdW-DF2, 0.50 (55%) in r²SCAN+rVV10, 0.35 (39%) in optB88-vdW and 0.16 (18%) in RPBE. On average rev-vdW-DF2 put the 7 from the gas 0.56 eV (77%) too low, the 5 splittings on the surface 0.29 eV (31%) too low and the 3 recombinations 0.28 eV (22%) too high. In rev-vdW-DF2, 29 differences between them of over 0.2 eV (0.87 on average) were 58% off, and 86% had the right sign. So rev-vdW-DF2 missed our pass mark (0.2 eV and 25%, with differences under 50% off and 85% right in sign). RPBE met it. Trends between faces are barely tested. No measured case had a halogen, a precursor or a large ligand, or was on Mo or a silicide.", "In all 26 whole reactions that were checked against tabulated enthalpies (of metal halides, carbonyls and RuO₄), all four methods put the way from the gaseous precursor to the film too far uphill, by a mean 1.6 to 1.9 eV a molecule (47% to 57% of the mean size). Their spread doesn't show this error, and how it's shared among the steps is unknown.", "A random 162 steps were searched again on PET-MAD alone, about three times as hard and from another seed. In rev-vdW-DF2 its top was over 0.1 eV lower (about 14% of a typical barrier) in 24, and that much higher in 11. Only 10 of the lower ones were converged saddles that lead to the products, and those were at most 0.5 eV lower.", "As a test of the program alone, VASP made r²SCAN+rVV10 single points on the same structures for 1099 steps of smaller fragments without spin. Its barriers differed from our DFT code's by a mean 0.004 eV (0.6% of their mean size), and by at most 0.03."], "outcome": "The top is a saddle that was converged on DFT's forces, with a negative curvature along its mode. DFT relaxations from its two sides gave the structures before and after it. Those could stop at 0.05 eV/Å, so either may be a shelf and no true minimum. It's the highest point of a path of several stages, not all of which DFT followed. The reactants are still whole on both sides of this saddle, so it only changes how they're bound. A further search went on from there towards the products, and its top lies 0.05 eV lower in rev-vdW-DF2.", "top_above_the_reactants_eV": {"rev-vdW-DF2": 0.72, "r²SCAN+rVV10": 0.79, "optB88-vdW": 0.79, "RPBE": 0.88, "range": "0.16 eV, 20% of their mean size (0.07 eV without RPBE)"}, "top_above_the_free_molecule_eV": {"rev-vdW-DF2": -0.29, "r²SCAN+rVV10": -0.35, "optB88-vdW": -0.4, "RPBE": 2.26, "range": "2.66 eV, 322% of their mean size (0.11 eV without RPBE)", "signs": "differ, but only by RPBE's"}, "reaction_energy_eV": {"rev-vdW-DF2": -0.27, "r²SCAN+rVV10": -0.25, "optB88-vdW": -0.13, "RPBE": -0.96, "range": "0.83 eV, 206% of their mean size (0.14 eV without RPBE)", "signs": "agree"}, "rates": {"about": "By transition-state theory, at kT/h over the highest in free energy of the top and the two sides, with no tunnelling, diffusion or count of equivalent paths. Where two fragments meet, a constant is per site, and is to be multiplied by both coverages. The adsorbate's atoms vibrate harmonically on a rigid slab, with imaginary modes and those under 50 cm⁻¹ raised to that, which understates the entropy of what is loosely bound.", "°C": [200, 300, 400], "forward": {"rev-vdW-DF2_zero_point_change_to_the_top_eV": 0.0, "rev-vdW-DF2_prefactor_over_the_top_at_300_°C_per_s": "1.0e+12", "log10_rate_constant_per_s": {"rev-vdW-DF2": [4.3, 5.7, 6.6], "r²SCAN+rVV10": [3.5, 5.0, 6.1], "optB88-vdW": [3.6, 5.1, 6.1], "RPBE": [2.6, 4.3, 5.4], "range": [1.7, 1.4, 1.2], "range_without_RPBE": [0.8, 0.7, 0.5]}}, "backward": {"rev-vdW-DF2_zero_point_change_to_the_top_eV": 0.0, "rev-vdW-DF2_prefactor_over_the_top_at_300_°C_per_s": "5.6e+09", "log10_rate_constant_per_s": {"rev-vdW-DF2": [-0.7, 1.1, 2.3], "r²SCAN+rVV10": [-1.2, 0.6, 1.9], "optB88-vdW": [0.1, 1.7, 2.9], "RPBE": [-9.7, -6.4, -4.0], "range": [9.8, 8.1, 6.9], "range_without_RPBE": [1.3, 1.1, 1.0]}}, "from_the_gas": {"about": "Of an ideal gas that is trapped at every collision, and then either leaves or takes this step, on 15 sites a nm².", "collisions_per_site_and_s_at_10_Pa": [5400.0, 4900.0, 4500.0], "log10_chance_per_collision": {"rev-vdW-DF2": [-7.6, -8.0, -8.3], "r²SCAN+rVV10": [-6.9, -7.5, -7.8], "optB88-vdW": [-6.3, -7.0, -7.4], "RPBE": [-34.7, -30.4, -27.4], "range": [28.4, 23.4, 20.0], "range_without_RPBE": [1.3, 1.0, 0.9]}}}, "in_rev-vdW-DF2": {"apart": {"Al(iPr-amd)(C2H5)2*": "C to 1 Al; N to 1 Al (×2)", "Al(C2H5)2*": "Al to 4 Al and 1 Cu; C to 1 Al", "iPr-amd*": "N to 1 Al (×2)"}, "along_the_path": {"before": {"eV_against_the_top_on_the_structures_mesh": -0.01, "parting_Al1–N32_Å": 2.03, "bonded": "Al to 2 Al and 1 Cu; C to 1 Al; N to 1 Al (×2)"}, "top": {"eV_against_the_top_on_the_structures_mesh": 0.0, "parting_Al1–N32_Å": 2.03, "bonded": "Al to 2 Al and 1 Cu; C to 1 Al; N to 1 Al (×2)"}, "after": {"eV_against_the_top_on_the_structures_mesh": -0.04, "parting_Al1–N32_Å": 2.03, "bonded": "Al to 2 Al and 1 Cu; C to 1 Al; N to 2 Al; N to 1 Al"}}, "at_the_top": {"bonds_to_the_slab_Å": {"Al1–Al(s)": [2.85, 3.12], "Al1–Cu(s)": [2.85], "C20–Al(s)": [2.11], "N21–Al(s)": [1.9], "N32–Al(s)": [2.03]}, "own_bonds_Å": {"Al1–C2": 2.04, "C2–C5": 1.54, "Al1–C9": 2.01, "C9–C12": 1.54, "C16–C20": 1.54, "C20–N21": 1.47, "N21–C22": 1.49, "C22–C24": 1.53, "C22–C28": 1.54, "Al1–N32": 2.03, "C20–N32": 1.58, "N32–C33": 1.52, "C33–C35": 1.53, "C33–C39": 1.53}, "bader_charge_e": -1.81, "bader_charges_e": {"Al1": 2.07, "C2": -0.66, "C5": 0.03, "C9": -0.64, "C12": 0.02, "C16": -0.01, "C20": -0.06, "N21": -1.36, "C22": 0.33, "C24": 0.01, "C28": 0.02, "N32": -1.47, "C33": 0.3, "C35": 0.01, "C39": 0.01}, "work_function_eV": {"clean": 4.06, "with_it": 3.6}, "d_band_centre_of_the_bonded_atoms_when_clean_eV": -3.81, "largest_move_of_a_slab_atom_Å": 0.62, "wavenumbers_cm-1": "48 58 81 84 98 103 107 119 130 132 146 151 156 166 172 189 201 206 218 225 235 244 249 260 276 294 304 313 325 337 356 414 428 451 478 489 509 516 541 585 602 621 667 672 803 810 853 887 890 898 902 911 926 931 932 934 936 960 974 1006 1039 1072 1084 1095 1110 1128 1141 1157 1160 1162 1213 1231 1286 1290 1305 1336 1341 1346 1350 1356 1361 1363 1369 1389 1397 1411 1416 1419 1423 1424 1430 1438 1441 1444 1447 1450 1455 1463 1476 2847 2876 2891 2903 2907 2913 2920 2921 2926 2926 2939 2949 2965 2967 2978 2981 2988 2991 2991 3000 3005 3005 3016 3032 3033 3056 3074", "structure_Å": "Al1 0.00 0.00 2.15; C2 -1.71 0.91 2.80; H3 -1.59 1.95 2.43; H4 -2.65 0.56 2.33; C5 -1.92 1.03 4.32; H6 -0.99 1.31 4.85; H7 -2.27 0.09 4.77; H8 -2.67 1.80 4.56; C9 1.42 0.98 3.19; H10 2.44 0.77 2.86; H11 1.35 0.56 4.21; C12 1.23 2.50 3.27; H13 1.37 2.99 2.28; H14 0.23 2.80 3.61; H15 1.96 2.97 3.95; C16 1.25 -4.20 2.49; H17 1.20 -4.16 3.59; H18 0.43 -4.86 2.16; H19 2.19 -4.70 2.22; C20 1.21 -2.84 1.78; N21 2.46 -2.08 1.87; C22 3.16 -1.85 3.17; H23 2.45 -1.36 3.86; C24 4.36 -0.93 2.98; H25 5.17 -1.46 2.45; H26 4.13 -0.02 2.40; H27 4.75 -0.61 3.96; C28 3.70 -3.12 3.86; H29 4.26 -3.74 3.13; H30 2.94 -3.74 4.34; H31 4.42 -2.82 4.64; N32 -0.10 -2.03 2.14; C33 -0.86 -2.60 3.33; H34 -0.75 -3.69 3.28; C35 -0.25 -2.13 4.66; H36 -0.76 -2.63 5.50; H37 0.82 -2.37 4.72; H38 -0.37 -1.05 4.80; C39 -2.37 -2.36 3.29; H40 -2.65 -1.31 3.22; H41 -2.81 -2.79 4.21; H42 -2.83 -2.89 2.44; Cu(s) 0.30 0.02 -0.69; Al(s) -1.49 1.64 -0.05; Al(s) -1.06 -1.94 0.36; Al(s) 1.19 -3.67 -0.16; Al(s) 2.42 -0.98 0.32"}}, "notes": ["Whatever has over nine atoms other than H is in a wider cell than the rest. Each energy is taken against its own cell's clean slab.", "In RPBE the reactant lies above the free molecule at this structure, so that method's rates here mean little.", "No barrier was sought between the gas and its adsorbed state."], "doubts": ["Some of these results are doubtful; see the notes after them."], "notes_on_the_results": {"doubts": ["On a rigid slab the saddle has no imaginary mode, so its lowest one is left out of the rates."]}, "run_times": ["a search for a fragment's poses with the learned potential PET-MAD (152 atoms): 1,522 s on 16 vCPUs (AMD EPYC).", "a search for a step's saddles with the learned potential PET-MAD, 2 runs (152 atoms): 1,775 to 4,496 s each on 16 vCPUs (AMD EPYC, Intel Xeon).", "rev-vdW-DF2 search for a saddle and its ends in our DFT code, with the learned potential PET-MAD choosing the steps, 2 runs (152 atoms): 1,446 to 4,462 s each on 16 vCPUs (AMD EPYC, Intel Xeon).", "rev-vdW-DF2 relaxation of a slab in our DFT code (110 atoms): 31 s on 16 vCPUs (AMD EPYC).", "rev-vdW-DF2 single point on a slab in our DFT code, with a search for lower electronic states, 3 runs (110 to 152 atoms): 26 to 509 s each on 16 vCPUs (AMD EPYC, Intel Xeon).", "r²SCAN+rVV10 single point on a slab in our DFT code, with a search for lower electronic states, 2 runs (110 to 152 atoms): 165 to 188 s each on 16 vCPUs (AMD EPYC).", "optB88-vdW single point on a slab in our DFT code, with a search for lower electronic states, 2 runs (110 to 152 atoms): 61 to 123 s each on 16 vCPUs (AMD EPYC).", "RPBE single point on a slab in our DFT code, with a search for lower electronic states, 2 runs (110 to 152 atoms): 47 to 139 s each on 16 vCPUs (AMD EPYC).", "searches for saddles and their ends with a learned potential, and not DFT (152 atoms): 46 s on one shared H100.", "rev-vdW-DF2 force constants of an adsorbate by finite differences in our DFT code, 7 runs (152 atoms): 793 to 2,266 s each on 16 vCPUs (AMD EPYC, Intel Xeon)."]}